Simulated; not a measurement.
{"formula": "CsCeTeS", "space_group": "P-6m2", "property": "electric field gradients and quadrupole couplings", "method": {"name": "r²SCAN+rVV10", "program": "dft", "known_error": "In our tests on 74 crystals, none a known magnet or with a U, 83 quadrupole couplings lay typically 10% from the measured ones, but small ones can be far off, and in four salts with nearly degenerate d orbitals Fe's Mössbauer splittings were mostly 1.6 to 3 times too large."}, "notes": ["The gradients are for atoms at rest. Vzz is the tensor's principal value of largest size. A coupling is the size of eQVzz/h, for the isotope's tabulated quadrupole moment Q (Stone, IAEA, INDC(NDS)-0833, 2021). A site's number counts its element's sites in the structure's order.", "Spin–orbit coupling is left out, which can move the gradients at and beside Ce and Te. In our tests it moved some heavy elements' by next to nothing, and Bi's in Bi₂Se₃ by over half.", "The gradients are those of the magnetic state, whose order, uneven filling of the orbitals or slight distortion can give a site a gradient or an asymmetry that the structure's symmetry forbids. Where it makes a site's atoms differ, the largest is given. An NQR line leaves out the hyperfine field of that order, which would split it.", "The remaining notes are on the crystal's structure and ground state.", "r²SCAN leaves the 4f electron of trivalent Ce at the Fermi level, which can make an insulator a metal. A partly filled 4f shell has several states in r²SCAN, and a calculation can end in one that is up to 0.1 eV per atom above the lowest.", "r²SCAN+rVV10 can choose the wrong magnetic order, or give one to a crystal that really has none."], "caution": "The crystal's structure or ground state is in some doubt; see the notes after the results.", "structure": {"cell": {"a": 4.443, "c": 16.952}, "sites": [["Cs", "1a", 0, 0, 0], ["Cs", "1d", "1/3", "2/3", 0.5], ["Ce", "2i", "2/3", "1/3", 0.2277], ["Te", "2g", 0, 0, 0.3387], ["S", "2h", "1/3", "2/3", 0.1456]], "relaxed_in": "r²SCAN+rVV10", "starting_structure": "a calculated one from the Open Quantum Materials Database"}, "values": {"sites": {"Cs1": {"Vzz_1e21_V_per_m2": -11.5, "asymmetry": 0.0, "isotope": "133Cs", "quadrupole_coupling_size_MHz": 0.954, "highest_NQR_line_MHz": 0.204}, "Cs2": {"Vzz_1e21_V_per_m2": -12.2, "asymmetry": 0.0, "isotope": "133Cs", "quadrupole_coupling_size_MHz": 1.01, "highest_NQR_line_MHz": 0.217}, "Ce": {"Vzz_1e21_V_per_m2": null}, "Te": {"Vzz_1e21_V_per_m2": 2.23, "asymmetry": 0.02}, "S": {"Vzz_1e21_V_per_m2": -0.21, "asymmetry": 0.04, "Vzz_axis": "along c", "isotope": "33S", "quadrupole_coupling_size_MHz": 0.351, "highest_NQR_line_MHz": 0.176}}}, "ground_state": {"method": "r²SCAN+rVV10", "program": "dft", "energy_above_hull_meV_per_atom": 27, "magnetic_order": "antiferromagnetic", "kind_of_order_is_decided_in_this_method": false}, "notes_on_the_results": {"notes": ["In 10²¹ V/m², Vzz comes out as +4.37 (asymmetry 0.02) at Ce. That isn't given as a value, since the f shell may be partly filled, and this calculation can't be relied on for which of its orbitals are filled.", "Among the atoms of S, Vzz lies along 2 different directions.", "By Löwdin's projections, S's p orbital along the axis of Vzz holds 1.59 electrons, and the two across it 1.59 each on average. These counts move charge from anions to cations, so they compare only between sites with like neighbours, and to about 0.03 electron. In our tests an imbalance of under 0.2 electron followed the gradient poorly.", "The remaining notes are on the crystal's structure and ground state.", "The magnetic order is undecided, since the states that were compared may fill their orbitals differently.", "Beside the open 4f shell of trivalent Ce, the gap in r²SCAN+rVV10 usually opens at the 4f levels, and one of this size was typically a third of HSE06's in our tests."]}, "run_times": {"this_property": ["r²SCAN+rVV10 single point with electric field gradients (16 atoms, 80 k-points, spin-polarised): 2.0 min on 16 vCPUs (Intel Xeon).", "r²SCAN+rVV10 single point (16 atoms, 80 k-points, spin-polarised): 2.6 min on 16 vCPUs (Intel Xeon).", "Together these used 74 vCPU-minutes."]}}